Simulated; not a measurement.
{"material": "I-43d Sc₄C₃(110) on Pnma GeSe(100)", "family": "junctions of semiconductors and insulators", "design": {"substrate": "GeSe", "film": "Sc4C3", "fit": 1}, "method": "One abrupt interface between two stoichiometric slabs in vacuum, at 0 K, with the film strained to the substrate. Indices are on the axes of each space group's standard setting. Each crystal was relaxed beforehand in r²SCAN+rVV10 in VASP. The learned potential PET-MAD ranked its faces and endings, and with D3 chose the arrangement, and but for magnetic metals and some other magnets set the film's thinning and inner displacements and each slab's far face, which DFT holds as they are. r²SCAN+rVV10 in our DFT code (PAW, 480 eV, dipole correction) relaxed up to 6 Å on each side of the interface, and the same atoms of each slab alone, for up to three pairs of endings. The values are those of the pair with the highest work of separation less the cost of its two cuts, which is the potential's less what the bare slabs gain in DFT. That pair's bare film is then compared, by its shape, with a table, made once beforehand, of the substrates that this library's calculations relaxed for the same cut of its face. Here the most like of them lies clearly above the lowest in a cell that tiles this one, of those with no more paired anions. So the film is also started from that lowest slab, strained to fit, and relaxed and run in the same way as the search's. It ends 0.05 J/m² lower, so the work of separation, the film's bare levels and the dipole are that film's. The field that carries the film's band edges to the interface in the joined cell is still fitted with the search's own film. Band edges are those of the unstrained bulk crystals in HSE06, plus any spin–orbit shift, lined up by the atoms' potentials in each slab's middle, and followed to the interface along any field there. The spin–orbit shifts of GeSe are from r²SCAN in VASP.", "check_against_measurements": {"summary": "The valence offsets were compared with published measurements on 103 pairs, whatever face was measured, and the conduction offsets on 40, many of them derived from measured gaps. They were 0.91 and 0.93 eV off (root mean square). Half of the valence offsets were within 0.38 eV, but 19 missed by over 1 eV, and the worst by 3.9 eV. Sorted afterwards, those with a face that is said to be made neutral by a partly filled plane, or with a warning of a field, did no better than predicting no change, and those with a gap of over 6 eV were about 1.2 eV off. The work and the dipole are unchecked. About a fifth of the library was added after this comparison: most of its magnets, ordered alloys and semimetals, every crystal of over 24 atoms, and those with Pr, Nd or a noble gas.", "properties": {"valence offset": {"bar": "missed, with a mean error in a change of 0.92 eV, against a bar of 0.35 and 1.76 for predicting no change", "least_change_taken_as_resolved": "0.95 eV"}, "conduction offset": {"bar": "missed, with a mean error in a change of 0.70 eV, against a bar of 0.35 and 1.42 for predicting no change", "least_change_taken_as_resolved": "0.95 eV"}}}, "warnings": ["Nothing tests how far the two crystals would react in time, or whether this interface could be grown. Other faces, endings or oxygen contents can give very different values."], "caution": "Some of these results are doubtful; see the notes after them.", "substrate": {"formula": "GeSe", "space_group": "Pnma", "lattice_lengths_A": [10.904, 3.785, 4.571], "face": "(100)", "cells_in_the_ending": 1, "outer_planes_before_relaxing": "GeSe, GeSe at 2.6 Å", "on_the_relaxed_bare_face": "each element's outermost atom lies at a depth of 0.0 Å for Ge and 0.2 Å for Se", "hse06_gap_eV": 1.33, "r2scan_rvv10_gap_without_spin_orbit_coupling_eV": 1.04, "spin_orbit_coupling_included": true, "bare_ionisation_energy_eV": 4.94, "bare_electron_affinity_eV": 3.6}, "film": {"formula": "Sc4C3", "space_group": "I-43d", "lattice_lengths_A": [7.194, 7.194, 7.194], "face": "(110)", "cells_in_the_ending": 1, "outer_planes_before_relaxing": "Sc, ScC at 0.6 Å, C at 1.3 Å, ScC at 2.0 Å (the cut goes through a plane of Sc₂, and leaves it partly filled, with Sc)", "on_the_relaxed_bare_face": "each element's outermost atom lies at a depth of 0.0 Å for Sc and 1.3 Å for C", "note": "The lattice lengths are the unstrained crystal's, and the bare levels the strained film's.", "hse06_gap_eV": 0.97, "r2scan_rvv10_gap_without_spin_orbit_coupling_eV": 0.53, "spin_orbit_coupling_included": false, "bare_ionisation_energy_eV": 3.51, "bare_electron_affinity_eV": 2.54}, "fit": "2 cells of Sc₄C₃(110) on 4 of GeSe(100), with [1-11] along [011], in 69.2 Å² and 206 atoms; the film is strained by −0.5% and −5.0% in the plane and +1.9% along its normal", "values": {"valence_offset_eV": 1.23, "conduction_offset_eV": 0.87, "work_of_separation_J_per_m2": 2.37, "shortest_distance_across_A": 1.92, "interface_dipole_eV": -0.19, "alignment": "staggered (type II), with the lower conduction edge in GeSe and the higher valence edge in Sc₄C₃"}, "standard_errors": {"valence_offset_eV": 0.2, "conduction_offset_eV": 0.2, "interface_dipole_eV": 0.2}, "definitions": {"valence_offset_eV": "The film's valence edge less the substrate's.", "conduction_offset_eV": "The film's conduction edge less the substrate's.", "work_of_separation_J_per_m2": "The energy to part the interface into two relaxed slabs, with the film still strained.", "shortest_distance_across_A": "The shortest distance between an atom of the substrate and one of the film.", "interface_dipole_eV": "How far joining raises the film's levels against the substrate's, from where a common vacuum level puts them.", "standard_errors": "Rough allowances for tied endings, a field in a slab, charge in r²SCAN's bands or a semimetal's gap on the k-mesh. They aren't statistical, and leave out the method's own error."}, "search": ["the learned potential PET-MAD, with D3's dispersion, relaxed 32 placings of 2 pairs of endings, and has a work of separation of 2.55 J/m² for this one, against its own bare slabs", "GeSe ends, before relaxing and in one cell of its face, in GeSe, GeSe at 2.6 Å", "Sc₄C₃ ends, before relaxing and in one cell of its face, in Sc, ScC at 0.6 Å, C at 1.3 Å, ScC at 2.0 Å (the cut goes through a plane of Sc₂, and leaves it partly filled, with Sc)"], "other_endings": ["with Sc₄C₃ ending in Sc, Sc at 0.5 Å, C at 1.1 Å, C at 1.8 Å (the cut goes through a plane of Sc₂, and leaves it partly filled, with Sc), the search's own cells rank 0.56 J/m² behind in the same DFT, and that pair was taken no further"], "bonding": "shortest distance across 1.92 Å (C–Ge, the film's atom first); contacts within 1.17 times their covalent radii and 0.7 Å of both atoms' shortest: C–Ge 5.8 per nm² at 1.92–2.09 Å, Sc–Se 11.6 per nm² at 2.65–3.29 Å, Sc–Ge 5.8 per nm² at 2.91–3.16 Å", "structure": {"cell_A": [[3.785, 4.571, 0.0], [-7.571, 9.142, 0.0], [0.0, 0.0, 64.0]], "symbols": "Ge Se Se Ge Ge Se Se Ge Ge Se Se Ge Ge Se Se Ge Ge Se Se Ge Ge Se Se Ge Ge Se Se Ge Ge Se Se Ge Ge Se Se Ge Ge Se Se Ge Ge Se Se Ge Ge Se Se Ge Ge Se Se Ge Ge Se Se Ge Ge Se Se Ge Ge Se Se Ge Ge Se Se Ge Ge Se Se Ge Ge Se Se Ge Ge Se Se Ge Sc Sc C C C Sc Sc Sc Sc C C C Sc Sc Sc Sc C C C Sc Sc Sc Sc C C C Sc Sc Sc Sc C C C Sc Sc Sc Sc C C C Sc Sc Sc Sc C C C Sc Sc Sc Sc C C C Sc Sc Sc Sc C C C Sc Sc Sc Sc C C C Sc Sc Sc Sc C C C Sc Sc Sc Sc C C C Sc Sc Sc Sc C C C Sc Sc Sc Sc C C C Sc Sc Sc Sc C C C Sc Sc Sc Sc C C C Sc Sc Sc Sc C C C Sc Sc Sc Sc C C C Sc Sc", "substrate_atoms": 80, "positions_from_the_learned_potential_A": [[-0.95, 7.39, 7.25], [-2.84, 9.11, 7.46], [-0.95, 6.83, 9.72], [-2.84, 5.12, 9.94], [-0.95, 8.61, 12.77], [-2.84, 6.91, 13.03], [-0.95, 4.62, 15.26], [-2.84, 6.33, 15.53], [-0.95, 7.39, 18.22], [-2.84, 9.09, 18.49], [-0.95, 6.81, 20.71], [-2.84, 5.1, 20.98], [-0.95, 8.61, 23.67], [-2.84, 6.91, 23.94], [-0.95, 4.62, 26.17], [-2.84, 6.33, 26.43], [-0.99, 7.67, 29.29], [-2.88, 9.23, 29.45], [-0.75, 6.88, 31.83], [-2.59, 5.37, 32.22], [-4.74, 7.39, 7.25], [-6.63, 9.11, 7.46], [-4.73, 6.83, 9.72], [-2.84, 9.69, 9.94], [-4.73, 8.61, 12.77], [-2.84, 11.48, 13.03], [-0.95, 9.19, 15.26], [-2.84, 10.9, 15.53], [-4.73, 7.39, 18.22], [-6.62, 9.09, 18.49], [-4.73, 6.81, 20.71], [-2.84, 9.67, 20.98], [-4.73, 8.61, 23.67], [-2.84, 11.48, 23.94], [-0.95, 9.19, 26.17], [-2.84, 10.9, 26.43], [-4.61, 7.64, 28.78], [-6.62, 9.3, 29.34], [-5.02, 6.83, 31.19], [-3.29, 10.13, 33.43], [-4.74, 11.96, 7.25], [0.94, 4.54, 7.46], [-4.73, 11.4, 9.72], [-6.63, 9.69, 9.94], [2.84, 4.04, 12.77], [0.95, 2.34, 13.03], [-4.73, 9.19, 15.26], [0.95, 1.75, 15.53], [-4.73, 11.96, 18.22], [0.95, 4.52, 18.49], [-4.73, 11.38, 20.71], [-6.62, 9.67, 20.98], [2.84, 4.04, 23.67], [0.95, 2.34, 23.94], [-4.73, 9.19, 26.17], [0.95, 1.75, 26.43], [-4.83, 12.34, 28.6], [0.96, 4.57, 29.55], [-4.64, 12.01, 32.31], [-6.36, 8.76, 31.72], [-0.95, 2.82, 7.25], [-2.84, 4.54, 7.46], [-0.95, 2.26, 9.72], [0.94, 5.12, 9.94], [-0.95, 4.04, 12.77], [0.95, 6.91, 13.03], [2.84, 4.62, 15.26], [0.95, 6.33, 15.53], [-0.95, 2.82, 18.22], [-2.84, 4.52, 18.49], [-0.95, 2.23, 20.71], [0.95, 5.1, 20.98], [-0.95, 4.04, 23.67], [0.95, 6.91, 23.94], [2.84, 4.62, 26.17], [0.95, 6.33, 26.43], [-0.91, 3.05, 29.17], [-2.78, 4.71, 29.8], [-0.77, 1.93, 31.71], [-1.35, 3.56, 33.43], [-4.21, 7.72, 56.75], [-3.62, 11.44, 56.57], [3.21, 4.34, 56.15], [-4.65, 9.7, 55.67], [-1.79, 11.22, 55.28], [1.28, 2.39, 54.98], [-3.26, 7.29, 54.2], [-6.17, 8.6, 54.47], [-3.52, 10.25, 53.87], [-4.76, 12.12, 53.45], [0.13, 1.65, 53.11], [-4.96, 8.47, 52.49], [-4.97, 6.22, 52.22], [-3.64, 12.79, 51.7], [-5.57, 10.54, 51.8], [-3.1, 8.52, 51.24], [-3.07, 10.77, 51.04], [2.03, 3.8, 50.49], [-6.55, 9.88, 49.84], [-5.43, 7.94, 49.65], [-4.25, 10.8, 49.13], [-1.41, 9.66, 49.18], [3.08, 4.51, 48.66], [-3.7, 8.74, 48.48], [-2.71, 11.8, 47.83], [1.66, 2.77, 47.27], [-5.94, 9.67, 47.07], [-2.72, 9.4, 46.55], [-4.61, 7.11, 46.58], [-4.04, 11.95, 46.06], [-0.23, 0.48, 45.86], [-4.6, 9.51, 45.3], [-1.82, 11.02, 44.66], [1.19, 2.23, 44.47], [-3.3, 7.38, 43.95], [-6.14, 8.52, 44.0], [-3.54, 10.22, 43.48], [-4.65, 12.17, 43.29], [0.13, 1.52, 42.64], [-4.96, 8.48, 42.09], [-4.99, 6.24, 41.89], [-3.67, 12.82, 41.37], [-5.56, 10.54, 41.39], [-3.1, 8.52, 40.87], [-3.07, 10.77, 40.67], [2.03, 3.8, 40.12], [-6.55, 9.88, 39.47], [-5.45, 7.95, 39.25], [-4.27, 10.81, 38.72], [-1.42, 9.63, 38.85], [3.09, 4.48, 38.32], [-3.7, 8.73, 38.11], [-2.77, 11.93, 37.41], [1.76, 2.76, 37.05], [-6.0, 9.71, 36.6], [-2.78, 9.41, 36.16], [-4.64, 7.03, 36.31], [-4.04, 12.02, 35.5], [-0.45, 0.57, 35.26], [-4.67, 9.75, 34.89], [-1.78, 10.77, 34.52], [1.03, 1.59, 33.83], [-4.05, 7.52, 33.56], [1.47, 5.43, 56.75], [-1.73, 4.58, 56.57], [-2.47, 6.63, 56.15], [1.03, 7.42, 55.67], [0.11, 4.36, 55.28], [-0.61, 9.24, 54.98], [2.41, 5.01, 54.2], [-0.49, 6.32, 54.47], [-1.62, 3.4, 53.87], [-2.87, 5.26, 53.45], [-1.76, 8.51, 53.11], [0.71, 6.19, 52.49], [0.71, 3.93, 52.22], [-1.75, 5.94, 51.7], [0.11, 8.25, 51.8], [-1.2, 1.67, 51.24], [-1.18, 3.91, 51.04], [-3.65, 6.09, 50.49], [-0.87, 7.59, 49.84], [0.24, 5.66, 49.65], [-2.35, 3.95, 49.13], [0.48, 2.8, 49.18], [-2.6, 6.8, 48.66], [1.97, 6.45, 48.48], [-0.81, 4.95, 47.83], [-4.01, 5.05, 47.27], [-0.26, 7.38, 47.07], [-0.83, 2.54, 46.55], [1.06, 4.82, 46.58], [-2.15, 5.1, 46.06], [-2.13, 7.34, 45.86], [1.08, 7.23, 45.3], [0.08, 4.17, 44.66], [-0.7, 9.08, 44.47], [2.38, 5.09, 43.95], [-0.46, 6.23, 44.0], [-1.65, 3.37, 43.48], [-2.76, 5.31, 43.29], [-1.76, 8.37, 42.64], [0.72, 6.19, 42.09], [0.69, 3.95, 41.89], [-1.78, 5.97, 41.37], [0.12, 8.25, 41.39], [-1.2, 1.67, 40.87], [-1.18, 3.91, 40.67], [-3.65, 6.09, 40.12], [-0.87, 7.59, 39.47], [0.24, 5.67, 39.26], [-2.36, 3.95, 38.73], [0.48, 2.77, 38.83], [-2.59, 6.78, 38.33], [1.96, 6.45, 38.06], [-0.87, 5.07, 37.42], [-3.96, 5.03, 37.03], [-0.27, 7.4, 36.59], [-0.87, 2.55, 36.09], [1.09, 4.69, 36.32], [-2.2, 5.2, 35.65], [-2.3, 7.42, 35.29], [1.06, 7.49, 34.8], [0.23, 3.86, 34.49], [-0.88, 8.52, 33.91], [1.54, 5.34, 33.58]], "relaxed_positions_A": [[-0.95, 7.39, 7.25], [-2.84, 9.11, 7.46], [-0.95, 6.83, 9.72], [-2.84, 5.12, 9.94], [-0.95, 8.61, 12.77], [-2.84, 6.91, 13.03], [-0.95, 4.62, 15.26], [-2.84, 6.33, 15.53], [-0.95, 7.39, 18.22], [-2.84, 9.09, 18.49], [-0.95, 6.81, 20.71], [-2.84, 5.1, 20.98], [-0.95, 8.61, 23.67], [-2.84, 6.91, 23.94], [-0.95, 4.62, 26.17], [-2.84, 6.33, 26.43], [-0.98, 7.64, 29.28], [-2.88, 9.2, 29.37], [-0.66, 6.87, 31.8], [-2.55, 5.41, 32.22], [-4.74, 7.39, 7.25], [-6.63, 9.11, 7.46], [-4.73, 6.83, 9.72], [-2.84, 9.69, 9.94], [-4.73, 8.61, 12.77], [-2.84, 11.48, 13.03], [-0.95, 9.19, 15.26], [-2.84, 10.9, 15.53], [-4.73, 7.39, 18.22], [-6.62, 9.09, 18.49], [-4.73, 6.81, 20.71], [-2.84, 9.67, 20.98], [-4.73, 8.61, 23.67], [-2.84, 11.48, 23.94], [-0.95, 9.19, 26.17], [-2.84, 10.9, 26.43], [-4.64, 7.6, 28.76], [-6.65, 9.26, 29.31], [-5.02, 6.79, 31.16], [-3.29, 10.11, 33.38], [-4.74, 11.96, 7.25], [0.94, 4.54, 7.46], [-4.73, 11.4, 9.72], [-6.63, 9.69, 9.94], [2.84, 4.04, 12.77], [0.95, 2.34, 13.03], [-4.73, 9.19, 15.26], [0.95, 1.75, 15.53], [-4.73, 11.96, 18.22], [0.95, 4.52, 18.49], [-4.73, 11.38, 20.71], [-6.62, 9.67, 20.98], [2.84, 4.04, 23.67], [0.95, 2.34, 23.94], [-4.73, 9.19, 26.17], [0.95, 1.75, 26.43], [-4.86, 12.32, 28.57], [0.95, 4.56, 29.48], [-4.68, 12.01, 32.26], [-6.38, 8.71, 31.71], [-0.95, 2.82, 7.25], [-2.84, 4.54, 7.46], [-0.95, 2.26, 9.72], [0.94, 5.12, 9.94], [-0.95, 4.04, 12.77], [0.95, 6.91, 13.03], [2.84, 4.62, 15.26], [0.95, 6.33, 15.53], [-0.95, 2.82, 18.22], [-2.84, 4.52, 18.49], [-0.95, 2.23, 20.71], [0.95, 5.1, 20.98], [-0.95, 4.04, 23.67], [0.95, 6.91, 23.94], [2.84, 4.62, 26.17], [0.95, 6.33, 26.43], [-0.92, 2.99, 29.21], [-2.77, 4.69, 29.81], [-0.77, 1.96, 31.66], [-1.34, 3.59, 33.4], [-4.22, 7.72, 56.76], [-3.63, 11.44, 56.57], [3.2, 4.35, 56.15], [-4.65, 9.71, 55.68], [-1.79, 11.22, 55.29], [1.27, 2.39, 54.98], [-3.27, 7.3, 54.21], [-6.18, 8.61, 54.47], [-3.52, 10.26, 53.88], [-4.77, 12.12, 53.46], [0.12, 1.66, 53.11], [-4.97, 8.48, 52.5], [-4.98, 6.22, 52.23], [-3.65, 12.8, 51.71], [-5.57, 10.54, 51.8], [-3.1, 8.53, 51.25], [-3.08, 10.77, 51.05], [2.02, 3.81, 50.49], [-6.56, 9.88, 49.85], [-5.44, 7.95, 49.66], [-4.25, 10.81, 49.14], [-1.41, 9.67, 49.19], [3.08, 4.52, 48.67], [-3.71, 8.74, 48.48], [-2.71, 11.81, 47.84], [1.66, 2.77, 47.28], [-5.95, 9.67, 47.08], [-2.73, 9.4, 46.56], [-4.62, 7.11, 46.58], [-4.05, 11.96, 46.06], [-0.24, 0.49, 45.86], [-4.61, 9.52, 45.31], [-1.82, 11.03, 44.66], [1.18, 2.23, 44.48], [-3.31, 7.38, 43.95], [-6.15, 8.52, 44.0], [-3.55, 10.23, 43.49], [-4.66, 12.17, 43.3], [0.13, 1.52, 42.65], [-4.97, 8.49, 42.1], [-5.0, 6.25, 41.9], [-3.68, 12.83, 41.38], [-5.57, 10.54, 41.4], [-3.1, 8.53, 40.88], [-3.08, 10.77, 40.68], [2.02, 3.81, 40.13], [-6.56, 9.88, 39.48], [-5.46, 7.96, 39.25], [-4.27, 10.81, 38.72], [-1.42, 9.63, 38.85], [3.08, 4.48, 38.33], [-3.69, 8.74, 38.1], [-2.78, 11.94, 37.4], [1.75, 2.78, 37.06], [-6.01, 9.73, 36.6], [-2.79, 9.43, 36.16], [-4.65, 7.06, 36.29], [-4.03, 12.03, 35.48], [-0.46, 0.58, 35.2], [-4.69, 9.72, 34.87], [-1.83, 10.8, 34.5], [1.04, 1.58, 33.8], [-4.09, 7.53, 33.53], [1.46, 5.44, 56.76], [-1.74, 4.59, 56.57], [-2.48, 6.64, 56.15], [1.03, 7.42, 55.68], [0.1, 4.37, 55.29], [-0.62, 9.25, 54.98], [2.41, 5.01, 54.21], [-0.5, 6.32, 54.47], [-1.63, 3.4, 53.88], [-2.88, 5.27, 53.46], [-1.77, 8.51, 53.11], [0.71, 6.19, 52.5], [0.7, 3.94, 52.23], [-1.75, 5.94, 51.71], [0.11, 8.26, 51.8], [-1.21, 1.67, 51.25], [-1.19, 3.92, 51.05], [-3.66, 6.09, 50.49], [-0.88, 7.6, 49.85], [0.24, 5.66, 49.66], [-2.36, 3.95, 49.14], [0.48, 2.81, 49.19], [-2.6, 6.8, 48.67], [1.97, 6.46, 48.48], [-0.82, 4.95, 47.84], [-4.02, 5.06, 47.28], [-0.27, 7.39, 47.08], [-0.84, 2.54, 46.56], [1.06, 4.83, 46.58], [-2.16, 5.1, 46.06], [-2.13, 7.34, 45.86], [1.07, 7.23, 45.31], [0.07, 4.17, 44.66], [-0.71, 9.09, 44.48], [2.37, 5.1, 43.95], [-0.47, 6.24, 44.0], [-1.66, 3.37, 43.49], [-2.76, 5.31, 43.3], [-1.77, 8.38, 42.65], [0.71, 6.2, 42.1], [0.68, 3.96, 41.9], [-1.78, 5.97, 41.38], [0.11, 8.26, 41.4], [-1.21, 1.67, 40.88], [-1.19, 3.92, 40.68], [-3.66, 6.09, 40.13], [-0.88, 7.6, 39.48], [0.23, 5.68, 39.25], [-2.36, 3.95, 38.72], [0.48, 2.78, 38.83], [-2.6, 6.79, 38.33], [1.97, 6.45, 38.04], [-0.88, 5.08, 37.4], [-3.97, 5.05, 37.01], [-0.26, 7.42, 36.57], [-0.86, 2.56, 36.07], [1.1, 4.72, 36.3], [-2.19, 5.21, 35.63], [-2.31, 7.44, 35.26], [1.06, 7.5, 34.76], [0.23, 3.86, 34.47], [-0.92, 8.53, 33.89], [1.58, 5.33, 33.55]], "largest_force_eV_per_A": 0.015}, "notes_on_the_results": {"warnings": ["Alone, the slab of Sc₄C₃ carries a field, by which its bare levels were moved 0.22 eV.", "Alone, the slab of Sc₄C₃ has states deep in its gap, as a face that isn't fully reconstructed does. Its bare levels, the dipole and the work may therefore be far from a real surface's, and so may the line-up where the crystals hardly bond.", "In r²SCAN's narrower gaps the two crystals' bands overlap, so charge that passes between them may make the offsets too small.", "The joined cell has rearranged, moving an atom of Ge in GeSe by 3.1 Å, and another search could end elsewhere.", "The crystals have begun to react or mix, and the values include that. These atoms have lost at least half of their shortest bonds to their own crystal, and are bonded to the other: 1 Ge of GeSe (from Se to C).", "The calculated cell of GeSe differs in shape from its measured one by over 5%, so the fit and the strains may not be the real crystal's.", "Alone, the slab of Sc₄C₃ has rearranged, moving an atom of C by 2.3 Å. Its bare levels are that slab's, and the work is measured against it.", "The joined cell is the search's own, and wasn't started again from the lower bare film, so it may not be the lowest. A lower one would have a higher work, and could have another line-up and dipole.", "The comparison with measurements had each search's own bare slabs and joined cell, so it doesn't test a work that is found this way."]}, "run_times": ["structure search with the learned potential PET-MAD and D3 (206 atoms): 439 s on 16 vCPUs (Intel Xeon).", "r²SCAN+rVV10 potentials and edges of a bulk crystal in our DFT code, 2 runs (8 to 14 atoms): 7 to 11 s each on 16 vCPUs (AMD EPYC, Intel Xeon).", "HSE06 band edges of a bulk crystal in our DFT code, 2 runs (8 to 14 atoms): 10 to 14 s each on 16 vCPUs (AMD EPYC).", "r²SCAN+rVV10 relaxation of a slab in our DFT code, 5 runs (80 to 206 atoms): 86 to 4,322 s each on 16 vCPUs (AMD EPYC, Intel Xeon).", "r²SCAN+rVV10 single point of a slab in our DFT code, 4 runs (80 to 206 atoms): 84 to 692 s each on 16 vCPUs (Intel Xeon).", "r²SCAN+rVV10 relaxation of a slab in our DFT code (126 atoms): 2,009 s on 16 vCPUs (Intel Xeon).", "r²SCAN+rVV10 single point of a slab in our DFT code (126 atoms): 608 s on 16 vCPUs (Intel Xeon).", "r²SCAN+rVV10 relaxation of the film that starts from the table's slab in our DFT code (126 atoms): 1,459 s on 16 vCPUs (Intel Xeon).", "r²SCAN+rVV10 single point of the film that starts from the table's slab in our DFT code (126 atoms): 137 s on 16 vCPUs (Intel Xeon).", "HSE06 band edges of GeSe, at listed points and over the zone, in our DFT code (8 atoms): 22 s on 16 vCPUs (Intel Xeon).", "HSE06 band edges of Sc₄C₃, at listed points and over the zone, in our DFT code (14 atoms): 19 s on 16 vCPUs (Intel Xeon)."]}